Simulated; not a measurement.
{"formula": "CaPt2Ge3", "space_group": "C2/m", "property": "Bader charges", "method": {"name": "r²SCAN, with Bader's analysis of the density", "program": "our DFT code", "known_error": "In our tests on over 100 crystals, our DFT code's and VASP's mean charges of an element differed by 0.01 e in the median, and by about 0.3 e at most, in perchlorates, where our DFT code's match a calculation with all the electrons."}, "notes": ["Sites are numbered by element in the order of the structure's list, and are given only where an element's atoms differ by 0.05 e or more.", "A Bader charge is not an oxidation state: in a salt it's usually smaller, and in an alloy it also counts how the atoms share the space.", "Our own script averages the atoms' charges, and gives any maximum of the density on a bond between two like atoms of a non-metal or metalloid to those atoms.", "Electrons between the atoms, as in an electride, count as an atom's unless the density has a maximum there.", "The values leave out spin–orbit coupling."], "values": {"mean_charges_e": {"Ca": 1.45, "Pt": -1.09, "Ge": 0.24}, "charges_of_unlike_sites_e": {"Pt1": -1.11, "Pt2": -1.04, "Pt3": -1.13, "Ge1": 0.09, "Ge2": 0.21, "Ge3": 0.36, "Ge4": 0.19, "Ge5": 0.3}, "mean_basin_volumes_Å3": {"Ca": 13.6, "Pt": 23.9, "Ge": 16.9}}, "structure": {"cell": {"a": 16.479, "b": 4.186, "c": 10.157, "beta": 106.33}, "sites": [["Ca", "2a", 0, 0, 0], ["Ca", "4i", 0.1565, 0, 0.7039], ["Pt", "4i", 0.1988, 0, 0.1117], ["Pt", "4i", 0.3545, 0, 0.5631], ["Pt", "4i", 0.4855, 0, 0.2221], ["Ge", "2d", 0, 0.5, 0.5], ["Ge", "4i", 0.0398, 0, 0.3626], ["Ge", "4i", 0.2213, 0, 0.375], ["Ge", "4i", 0.3419, 0, 0.0638], ["Ge", "4i", 0.3712, 0, 0.8237]], "relaxed_in": "r²SCAN", "starting_structure": "a calculated one from the Alexandria database"}, "ground_state": {"method": "r²SCAN", "program": "our DFT code", "energy_above_hull_meV_per_atom": 111, "magnetic_order": "none"}, "run_times": {"this_property": ["Our DFT code, r²SCAN single point with Bader charges (18 atoms, 288 k-points): 39 s on 16 vCPUs (Intel Xeon)."]}}